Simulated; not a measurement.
{"reaction": "IrF5 + SiH4 → IrHF4 + SiH3F", "what": "Exchange of F in iridium pentafluoride with SiH4, giving the hydride and SiH3–F, in the gas", "about": "Each species is calculated as one uncharged molecule in vacuum, in its lowest form found, whatever its form in a real solid, liquid or vapour. Molecules are chosen to fill series, and some have never been made.", "series": ["Exchange of F in MF5 with SiH4, giving the hydride and SiH3–F, in the gas", "Exchange of F in IrF5 with a co-reactant, in the gas"], "method": {"program": "The DFT code, in Gaussian basis sets, with all electrons and scalar relativity (X2C).", "structures": "Shapes, conformers and spins were searched with the learned potential OrbMol-v2. The lowest few of each spin were then relaxed in PBE0-D3(BJ), which also gave the harmonic vibrations. That used x2c-TZVPPall on C and H, and the energies' basis on other atoms.", "energies": "Single points on those structures, each with a search for lower electronic states, in x2c-TZVPPall (quadruple zeta from K on) with added diffuse functions, and with no counterpoise correction. Open shells are unrestricted, and so is a singlet where that lowers it. Each species has the spin that is lowest in ωB97M-V, which is the main method. ωB97M(2) is a double hybrid. Its second-order term can fail badly for a partly filled d shell, above all in the first row.", "CCSD(T)": "On restricted Hartree–Fock orbitals, in x2c-TZVPPall, plus MP2's change on going to x2c-QZVPPall with added diffuse functions. Hf to Hg instead have cc-pwCVTZ-PP and cc-pwCVQZ-PP, with core potentials. The valence is correlated, with any shells just under it, and the rest is frozen. It isn't extrapolated to a complete basis.", "thermal_terms": "An ideal gas at 1 bar, of rigid rotors with PBE0-D3(BJ)'s unscaled harmonic vibrations. The entropy of modes under about 100 cm⁻¹ is damped by Grimme's formula. Only one conformer counts, so entropies and free energies of floppy molecules are rough. All the methods share these terms, and the spin–orbit shift.", "charges_and_bond_orders": "Intrinsic charges and spin populations come from the DFT code's own form of intrinsic atomic orbitals, and bond orders are Wiberg–Mayer indices in similar orbitals.", "spin_orbit_coupling": "Its shift is that of self-consistent two-component PBE0, in a triple-zeta basis with spin–orbit core potentials on heavy atoms. A light degenerate radical has its first-order lowering instead, and a free F, Cl or Br atom has its hydride's shift plus that lowering (an atom's from the DFT code's built-in PBE atom)."}, "check_against_measurements": "This reaction counts as unchecked, as the check had too few cases like it. On 30 measured exchange enthalpies (nearly all the mean, per ligand, of replacing all of a centre's halides, methyls or hydrides with HF or water), ωB97M-V is off by a mean of 5 kJ/mol (11%), and passes the marks that were set beforehand.", "check_of_the_search": "Of 139 random reactions that were searched again, with 2.5 times the effort and other random starts, 0 of 263 species and 2 of 32 saddles came out over 4 kJ/mol lower. The largest fall in a barrier was 41 kJ/mol (13%). The reaction enthalpies moved by a mean of 0.1 kJ/mol (0.04%). That leaves out 1 whose repeat hadn't ended.", "doubts": ["Some of these results are doubtful; see the notes after them."], "products_less_reactants": {"enthalpy_at_298_K_kJ_per_mol": {"ωB97M-V": -278.3, "PBE0-D3(BJ)": -267.9, "r²SCAN-D4": -255.7, "ωB97M(2)": -272.4, "CCSD(T)": -291.2}, "agreement": "The 5 values agree on its sign. They span 35 kJ/mol, or 13% of ωB97M-V's.", "its_parts_kJ_per_mol": {"ωB97M-V electronic energy": -289.3, "spin–orbit shift": 8.5, "PBE0-D3(BJ) zero-point energy": 4.1, "heating to 298 K": -1.7}, "PBE0-D3(BJ)_entropy_at_298_K_J_per_mol_K": 6, "ωB97M-V_Gibbs_energy_at_1_bar_kJ_per_mol": {"298 K": -280, "500 K": -282, "700 K": -284}, "D3(BJ)_dispersion's_part_of_PBE0's_value_kJ_per_mol": 0.3}, "barrier": {"path": "One step, in the reactant's spin, in which one molecule of silane passes a hydrogen to the centre and takes the ligand, through a four-membered ring. No other mechanism was searched, and one may be faster. Oxidative addition followed by reductive elimination, a common path on a centre with d electrons to spare, wasn't searched.", "search": "It's the lowest found in 24 tries with the learned potential OrbMol-v2, refined in PBE0-D3(BJ). It was followed downhill to both sides in PBE0-D3(BJ) too.", "check_against_measurements": "This kind of step is unchecked, as the check had no such case. A check on 9 measured activation energies (of β-hydride elimination from alkyls of B, Al and Ga, and of the decay of SiH4, Si2H6 and GeH4) missed its marks, as only 5 gave a saddle in PBE0. With ωB97M-V added for such saddles, 9 of the same cases give one, and ωB97M-V is off by a mean of 10 kJ/mol (6.3%), and most on Si2H6, whose saddle lies under its products. Its changes between like molecules are 83% off, and too few are clear for a verdict.", "notes": ["The saddle lies below the separate reactants, which first bind to each other."], "from_the_separate_reactants_to_the_saddle_without_tunnelling": {"enthalpy_at_298_K_kJ_per_mol": {"ωB97M-V": -103.1, "PBE0-D3(BJ)": -104.7, "r²SCAN-D4": -108.8, "ωB97M(2)": -103.0, "CCSD(T)": -104.7}, "agreement": "The 5 values agree on its sign. They span 6 kJ/mol, or 6% of ωB97M-V's.", "its_parts_kJ_per_mol": {"ωB97M-V electronic energy": -124.6, "spin–orbit shift": 16.1, "PBE0-D3(BJ) zero-point energy": 10.3, "heating to 298 K": -4.9}, "PBE0-D3(BJ)_entropy_at_298_K_J_per_mol_K": -161, "ωB97M-V_Gibbs_energy_at_1_bar_kJ_per_mol": {"298 K": -55, "500 K": -23, "700 K": 9}, "D3(BJ)_dispersion's_part_of_PBE0's_value_kJ_per_mol": -10.4}, "saddle_in_PBE0-D3(BJ)": {"imaginary_wavenumber_cm⁻¹": 170, "breaking": [{"bond": "Si–H", "length_Å": 1.772, "order": 0.4}, {"bond": "Ir–F", "length_Å": 1.97, "order": 0.4}], "forming": [{"bond": "Ir–H", "length_Å": 1.666, "order": 0.42}, {"bond": "F–Si", "length_Å": 2.047, "order": 0.23}], "moving_hydrogen's_intrinsic_charge_e": -0.12, "centre's_intrinsic_charge_e": 2.02, "atoms_Å": "Ir 0.000 0.000 0.000; F -1.688 -0.844 0.083; F -0.615 1.524 0.819; F 0.758 -1.392 -0.926; F -0.289 0.898 -1.729; F 0.352 -0.812 1.634; Si 1.599 1.658 -1.513; H 1.504 0.717 -0.015; H 2.913 1.872 -0.837; H 0.905 2.952 -1.505; H 1.874 0.894 -2.737"}}, "rates": {"method": "Transition-state theory for this one path, with no tunnelling or recrossing, for a free precursor molecule in 100 Pa of the co-reactant. It's capped where the step or its reverse would outrun the collisions of hard spheres 5 Å across. Oxidative addition followed by reductive elimination, a common path on a centre with d electrons to spare, wasn't searched. It's the forward rate alone, in the high-pressure limit, so a small molecule at a reactor's pressure can be far slower, and a surface far faster. The rates aren't checked against measurements, and an error of 10 kJ/mol changes one 8-fold at 300 °C. The methods share their entropies, whose error can be tenfold too, and isn't in the spread.", "200 °C": "In every method it's at the cap that the reactants' meeting sets, 10^6.9 per s, so the energies don't limit it.", "300 °C": "In every method it's at the cap that the reactants' meeting sets, 10^6.8 per s, so the energies don't limit it.", "400 °C": "In every method it's at the cap that the reactants' meeting sets, 10^6.8 per s, so the energies don't limit it."}, "species": [{"species": "IrF5", "name": "iridium pentafluoride", "formula": "F5Ir", "spin": "triplet", "⟨S²⟩_in_ωB97M-V": 2.007, "spins_tried": ["singlet", "triplet", "quintet"], "electronic_energies_of_other_low_spins_over_this_one_kJ_per_mol": {"quintet": {"ωB97M-V": 28.1, "PBE0-D3(BJ)": 16.7, "r²SCAN-D4": 2.6, "ωB97M(2)": 34.9}, "broken-symmetry singlet (a mixture of spins, with ⟨S²⟩ = 1.00 in ωB97M-V)": {"ωB97M-V": 27.1, "PBE0-D3(BJ)": 26.5, "r²SCAN-D4": 23.0, "ωB97M(2)": 27.0}}, "starts_relaxed": {"by the learned potential": 54, "by DFT, until clearly higher": 16}, "in_PBE0-D3(BJ)": {"bonds_to_the_centre": [{"ligand": "F", "count": 3, "distances_Å": {"Ir–F": 1.818}, "bond_order": 0.86, "relaxed_force_constant_N_per_m": 552, "ligand's_intrinsic_charge_e": -0.34}, {"ligand": "F", "count": 2, "distances_Å": {"Ir–F": 1.877}, "bond_order": 0.61, "relaxed_force_constant_N_per_m": 464, "ligand's_intrinsic_charge_e": -0.51}], "angles_degrees": {"F–Ir–F": [90, 91, 98, 163, 177]}, "centre's_charge_e": {"intrinsic": 2.22, "Bader": 2.49}, "centre's_intrinsic_spin_population": 1.33, "dipole_moment_D": 1.26, "highest_filled_level_eV": -9.49, "orbital_gap_eV": 3.0, "zero_point_energy_kJ_per_mol": 29.1, "entropy_at_298_K_J_per_mol_K": 371, "strongest_harmonic_infrared_bands_[cm⁻¹,km/mol]": [[225, 13], [254, 12], [684, 208], [724, 208], [746, 16]], "atoms_Å": "Ir 0.000 0.000 0.000; F -1.125 -1.407 0.247; F -1.110 1.123 1.014; F 1.168 -1.052 -1.025; F -0.740 0.660 -1.533; F 1.068 -0.249 1.460"}}, {"species": "SiH4", "name": "silane", "formula": "H4Si", "smiles": "[SiH4]", "spin": "singlet"}, {"species": "IrHF4", "name": "tetrafluorohydridoiridium", "formula": "HF4Ir", "spin": "triplet", "⟨S²⟩_in_ωB97M-V": 2.008, "spins_tried": ["singlet", "triplet", "quintet"], "electronic_energies_of_other_low_spins_over_this_one_kJ_per_mol": {"broken-symmetry singlet (a mixture of spins, with ⟨S²⟩ = 0.62 in ωB97M-V)": {"ωB97M-V": 9.2, "PBE0-D3(BJ)": 8.1, "r²SCAN-D4": 4.0, "ωB97M(2)": 3.5}}, "starts_relaxed": {"by the learned potential": 42, "by DFT, until clearly higher": 16}, "in_PBE0-D3(BJ)": {"bonds_to_the_centre": [{"ligand": "H", "count": 1, "distances_Å": {"Ir–H": 1.532}, "bond_order": 0.85, "relaxed_force_constant_N_per_m": 357, "ligand's_intrinsic_charge_e": 0.12}, {"ligand": "F", "count": 2, "distances_Å": {"Ir–F": 1.886}, "bond_order": 0.58, "relaxed_force_constant_N_per_m": 439, "ligand's_intrinsic_charge_e": -0.54}, {"ligand": "F", "count": 2, "distances_Å": {"Ir–F": 1.824}, "bond_order": 0.75, "relaxed_force_constant_N_per_m": 534, "ligand's_intrinsic_charge_e": -0.42}], "angles_degrees": {"F–Ir–F": [90, 173, 176], "F–Ir–H": [92, 93]}, "centre's_charge_e": {"intrinsic": 1.8, "Bader": 2.02}, "centre's_intrinsic_spin_population": 1.43, "dipole_moment_D": 0.5, "highest_filled_level_eV": -9.07, "orbital_gap_eV": 2.8, "zero_point_energy_kJ_per_mol": 43.1, "entropy_at_298_K_J_per_mol_K": 344, "strongest_harmonic_infrared_bands_[cm⁻¹,km/mol]": [[218, 12], [242, 12], [670, 215], [731, 196], [2460, 62]], "atoms_Å": "Ir 0.000 0.000 0.000; H -0.229 0.569 -1.404; F -0.131 1.708 0.789; F -1.779 -0.269 0.300; F 1.811 0.189 -0.104; F 0.151 -1.759 -0.663"}}, {"species": "SiH3F", "name": "fluorosilane", "formula": "H3FSi", "spin": "singlet", "starts_relaxed": {"by the learned potential": 16, "by DFT, until clearly higher": 3}, "in_PBE0-D3(BJ)": {"bonds_to_the_centre": [{"ligand": "H", "count": 3, "distances_Å": {"Si–H": 1.481}, "bond_order": 0.93, "relaxed_force_constant_N_per_m": 290, "ligand's_intrinsic_charge_e": -0.15}, {"ligand": "F", "count": 1, "distances_Å": {"Si–F": 1.601}, "bond_order": 0.66, "relaxed_force_constant_N_per_m": 518, "ligand's_intrinsic_charge_e": -0.57}], "angles_degrees": {"F–Si–H": [108], "H–Si–H": [111]}, "centre's_charge_e": {"intrinsic": 1.01, "Bader": 2.88}, "dipole_moment_D": 1.3, "highest_filled_level_eV": -9.79, "orbital_gap_eV": 9.32, "zero_point_energy_kJ_per_mol": 71.4, "entropy_at_298_K_J_per_mol_K": 239, "strongest_harmonic_infrared_bands_[cm⁻¹,km/mol]": [[717, 103], [871, 65], [954, 155], [979, 183], [2250, 287]], "atoms_Å": "Si 0.000 0.000 0.000; H 0.004 1.118 -0.970; H -0.949 0.270 1.104; H 1.362 -0.237 0.529; F -0.480 -1.324 -0.762"}}], "notes_on_the_results": {"doubts": ["IrHF4 has a degenerate ground state, whose spin–orbit lowering (about 19 kJ/mol to first order) is treated only roughly, and may be missed in part or wholly. Every method shares that error.", "In ωB97M-V the broken-symmetry singlet (a mixture of spins, with ⟨S²⟩ = 0.62 in ωB97M-V) of IrHF4 is only 9 kJ/mol higher, which is too little to be sure of its spin."]}, "run_times": ["search over shapes, conformers and spins, with the learned potential OrbMol-v2, 4 runs (5 to 6 atoms): 10 to 44 s each on 4 vCPUs (AMD EPYC, Intel Xeon).", "PBE0-D3(BJ) relaxations and vibrations, in the DFT code, 4 runs (5 to 6 atoms): 10 to 4,718 s each on 4 vCPUs (AMD EPYC).", "single points in four functionals, with PBE0's charges and bond orders, in the DFT code, 7 runs (5 to 6 atoms): 12 to 245 s each on 4 vCPUs (AMD EPYC).", "PBE0 single points without and with spin–orbit coupling, in the DFT code, 5 runs (5 to 11 atoms): 2 to 83 s each on 4 vCPUs (AMD EPYC).", "CCSD(T) in a triple-zeta basis, and MP2 in a quadruple-zeta one, in the DFT code (6 atoms): 628 s on 16 vCPUs (AMD EPYC).", "CCSD(T) in a triple-zeta basis, and MP2 in a quadruple-zeta one, in the DFT code, 2 runs (5 atoms): 4 to 5 s each on 4 vCPUs (AMD EPYC).", "CCSD(T) in a triple-zeta basis, and MP2 in a quadruple-zeta one, in the DFT code (6 atoms): 496 s on 8 vCPUs (AMD EPYC).", "search for the saddle point, with the learned potential OrbMol-v2 (11 atoms): 165 s on 4 vCPUs (AMD EPYC).", "PBE0-D3(BJ) saddle search and vibrations, in the DFT code (11 atoms): 837 s on 8 vCPUs (AMD EPYC).", "single points in four functionals, with PBE0's charges and bond orders, in the DFT code (11 atoms): 117 s on 8 vCPUs (AMD EPYC).", "CCSD(T) in a triple-zeta basis, and MP2 in a quadruple-zeta one, in the DFT code, in which at least one calculation stopped for want of memory (11 atoms): 283 s on 16 vCPUs (AMD EPYC).", "CCSD(T) in a triple-zeta basis, and MP2 in a quadruple-zeta one, in the DFT code (11 atoms): 1,128 s on 32 vCPUs (AMD EPYC)."]}